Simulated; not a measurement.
{"formula": "In7AlSb8", "space_group": "F-43m", "property": "large polarons", "method": {"name": "r²SCAN+rVV10, by Fröhlich's model and Feynman's solution of it, from the band masses, the Born charges and the vibrations at Γ, with the response to a field in r²SCAN", "program": "dft", "known_error": "In our tests on six simple semiconductors and halides, the electrons' coupling lay within 20% of the value that follows from measurements in five (listed by Devreese, arXiv:cond-mat/0004497) and was half of it in CuCl (whose measured phonon we took from memory), and holes, edges of d or f bands and compounds of Pb, Bi or Po weren't tested."}, "notes": ["Spin–orbit coupling is left out. Where an edge is made of the levels of In or Sb, other than s levels, it can change that carrier's mass severalfold, and the other values change with the mass.", "Masses are in electron masses, at the polar phonons' energy from each band edge, and α is the Fröhlich coupling. The model leaves out short-range forces, which can trap a carrier whatever its α.", "The remaining notes are on the crystal's structure and ground state.", "The ground state's two gaps alone don't show whether spin–orbit coupling has inverted the bands.", "With spin–orbit coupling a gap in r²SCAN+rVV10 is usually too narrow, unless the bands are inverted, so it needn't be nearer the real one than the gap without."], "caution": "Some of these results are doubtful; see the notes after them.", "structure": {"cell": {"a": 12.947}, "sites": [["In", "4a", 0, 0, 0], ["In", "24g", 0.0008, 0.25, 0.25], ["Al", "4b", 0.5, 0.5, 0.5], ["Sb", "16e", 0.3792, 0.3792, 0.3792], ["Sb", "16e", 0.875, 0.875, 0.875]], "relaxed_in": "r²SCAN+rVV10", "starting_structure": "an ordered model of a disordered alloy, made by putting other elements into a structure from the Materials Project or the Crystallography Open Database and relaxing it with the learned potential PET-OMat"}, "values": {"electron_frohlich_coupling": 0.031, "electron_polaron_binding_meV": 0.72, "electron_polaron_mass_m_e": 0.025, "hole_frohlich_coupling": 0.12, "hole_polaron_binding_meV": 2.8, "hole_polaron_mass_m_e": 0.35, "mean_longitudinal_polar_phonon_meV": 23}, "ground_state": {"method": "r²SCAN+rVV10", "program": "dft", "energy_above_hull_meV_per_atom": 5, "magnetic_order": "none"}, "notes_on_the_results": {"notes": ["ε∞ is 14.40 and ε₀ is 16.3, and 1/ε∞ − 1/ε₀, as a mean over directions, is 0.00820. The longitudinal polar modes that screen most lie between 22 and 36 meV.", "Electrons: the conductivity mass is 0.025, and α uses ⟨√m⟩² = 0.024. Summed over the polar modes, α is 0.03, and with a mean phonon of 23 meV the length √(ħ/2mω) is 83.2 Å. The polaron is bound by 0.72 meV, and its mass is 0.025.", "Holes: the conductivity mass is 0.34, and α uses ⟨√m⟩² = 0.35, over 3 bands. Summed over the polar modes, α is 0.12, and with a mean phonon of 23 meV the length √(ħ/2mω) is 21.6 Å. The polaron is bound by 2.8 meV, and its mass is 0.35. By direction and band, the masses run from about 0.022 to 2.5 or more, so one mass stands for them only roughly.", "Each band within 0.12 eV of an edge is calculated out to 0.4 Å⁻¹ from it, and interpolated smoothly between the calculated directions. The conductivity mass is from the carriers' mean squared speed in those bands, by Boltzmann's weights. Their kT is set to two fifths of the phonons' energy, so that a parabolic band's current would be carried at that energy.", "For the coupling and the range of masses, a band is taken as a parabola in each direction, which understates α and the polaron's mass where it flattens further out. Where it doesn't reach the phonons' energy, the parabola is fitted where it comes nearest to that, and is rough. In the coupling, a split-off band counts by its Boltzmann factor at 300 K, or is left out if it's over 0.04 eV away and flat in some direction. A polaron's mass is the conductivity mass times the factor that Feynman's whole solution gives for the ellipsoid that best fits its band.", "With so narrow a calculated gap, ε∞ and a light band's mass can be far off, and the polarons' values with them.", "Spin–orbit coupling more than halves the gap in r²SCAN+rVV10, so these values, which leave it out, may be far off.", "The remaining notes are on the crystal's structure and ground state.", "In r²SCAN+rVV10, a gap as narrow as this crystal's is often half the real one, or less."]}, "run_times": {"this_property": ["r²SCAN+rVV10 finite-difference Γ-point phonons with their ground state (16 atoms, 4×4×4 k-mesh): 1.7 min on 16 vCPUs (AMD EPYC).", "r²SCAN DFPT permittivity and Born charges with their ground state (16 atoms, 4×4×4 k-mesh, 7×7×7 k-mesh for the density and further k-points of its own for the field's response): 4.3 min on 4 vCPUs (AMD EPYC 9R45).", "r²SCAN+rVV10 single point with band energies (16 atoms, 4×4×4 k-mesh, bands at 49 k-points): 22 s on 16 vCPUs (AMD EPYC).", "r²SCAN+rVV10 single point with band energies (16 atoms, 4×4×4 k-mesh, bands at 169 k-points): 5.7 min on 4 vCPUs (Intel Xeon).", "Together these used 73 vCPU-minutes."]}}